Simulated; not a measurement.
{"formula": "Fe(NH3)2C2O4", "space_group": "C2/c", "property": "dielectric response", "method": {"name": "r²SCAN+U+rVV10 (U = 2.5 eV on Fe) finite displacements for the vibrations and the Born charges, by forces and Berry phases, and HSE06 perturbation theory for the electronic permittivity, at 0 K, in its magnetic order", "program": "dft", "known_error": "In our tests of this method on magnetic insulators in which HSE06 gave a value, most of them with a U, the electronic permittivity was typically 5% from the measured one (12 crystals, whose mean errors reached 10%), and the static one typically 7% (15, many measured at room temperature, whose mean errors reached 21%), but no tested crystal was molecular or hydrogen-bonded or was made of layers or chains."}, "notes": ["Perturbation theory here doesn't take r²SCAN with spin, so the electronic permittivity is HSE06's, on the same structure.", "Harmonic stretches of bonds to H lie several per cent above the real ones.", "Any group that turns in the real crystal, and would add to the static permittivity, is held here in one orientation.", "The indices and the reflectance, at normal incidence, hold well below the gap and above the vibrations, and the polarisability is by Clausius and Mossotti's relation. A single permittivity is a mean over directions, and the single index and the reflectance follow from the mean electronic permittivity. The principal indices are listed lowest first, and the birefringence is their spread.", "Tensors have x along a and y in the plane of a and b, and a Born tensor is that of the atom at its site's listed position, with a row for each direction of the field. An element's sites are numbered in the structure's order.", "The listed frequencies are harmonic, at Γ and transverse, with each degenerate set given once. Stability away from Γ wasn't calculated.", "The remaining notes are on the crystal's structure and ground state.", "In our tests on oxides, the gap in r²SCAN with a U missed measured ones by 0.5 eV on average, and was about as often too wide as too narrow.", "r²SCAN+U+rVV10 can choose the wrong magnetic order, or give one to a crystal that really has none."], "structure": {"cell": {"a": 13.175, "b": 6.731, "c": 8.809, "beta": 128.27}, "sites": [["Fe", "4e", 0, 0.2615, 0.25], ["C", "8f", 0.0587, 0.056, 0.5881], ["O", "8f", 0.095, 0.2095, 0.5518], ["O", "8f", 0.1094, -0.0134, 0.7527], ["N", "8f", 0.1504, 0.4624, 0.3243], ["H", "8f", 0.129, 0.4208, 0.7349], ["H", "8f", 0.2021, 0.4828, 0.9614], ["H", "8f", 0.2157, 0.3776, 0.327]], "relaxed_in": "r²SCAN+U+rVV10 (U = 2.5 eV on Fe)", "starting_structure": "a measured one from the Crystallography Open Database"}, "values": {"static_permittivity": 4.03, "electronic_permittivity": 2.38, "ionic_permittivity": 1.65, "refractive_index": 1.54, "principal_refractive_indices": [1.494, 1.534, 1.601], "birefringence": 0.106, "reflectance_below_the_gap": 0.046, "electronic_polarisability_Å3_per_formula_unit": 11.6, "static_permittivity_tensor": [[4.59, 0, -0.45], [0, 3.74, 0], [-0.45, 0, 3.77]], "electronic_permittivity_tensor": [[2.32, 0, -0.14], [0, 2.35, 0], [-0.14, 0, 2.48]], "born_charges_e": [{"site": "Fe", "mean": 2.1, "tensor": [[2.33, 0, -0.27], [0, 2.08, 0], [-0.42, 0, 1.88]]}, {"site": "C", "mean": 1.49, "tensor": [[1.04, 0.97, -0.41], [0.84, 1.61, -0.74], [-0.54, -0.81, 1.81]]}, {"site": "O1", "mean": -1.39, "tensor": [[-1.31, -0.68, 0.05], [-0.58, -1.67, -0.02], [0.49, 0.47, -1.19]]}, {"site": "O2", "mean": -1.32, "tensor": [[-0.9, -0.39, 0.49], [-0.31, -1.09, 0.74], [0.23, 0.43, -1.96]]}, {"site": "N", "mean": -0.82, "tensor": [[-0.9, -0.19, -0.11], [-0.26, -0.86, 0.1], [-0.11, 0.05, -0.69]]}, {"site": "H1", "mean": 0.35, "tensor": [[0.18, -0.09, -0.05], [-0.04, 0.51, 0.33], [0.01, 0.22, 0.37]]}, {"site": "H2", "mean": 0.31, "tensor": [[0.27, -0.03, 0.07], [-0.01, 0.19, -0.01], [0.03, 0.06, 0.48]]}, {"site": "H3", "mean": 0.33, "tensor": [[0.46, -0.16, 0.11], [0.07, 0.29, 0.05], [0.11, 0.04, 0.24]]}], "infrared_active_frequencies_cm-1": [86, 110, 125, 136, 150, 169, 193, 197, 206, 221, 258, 258, 268, 271, 365, 383, 388, 402, 475, 488, 581, 597, 633, 636, 787, 789, 1291, 1291, 1342, 1346, 1599, 1616, 1661, 1665, 1684, 1695, 3369, 3382, 3453, 3463, 3483, 3487], "permittivity_that_each_adds": [0.25, 0.01, 0.01, 0.1, 0.17, 0.0, 0.04, 0.17, 0.09, 0.07, 0.0, 0.06, 0.24, 0.04, 0.02, 0.02, 0.0, 0.01, 0.03, 0.01, 0.02, 0.0, 0.03, 0.05, 0.02, 0.01, 0.03, 0.01, 0.01, 0.0, 0.06, 0.01, 0.0, 0.01, 0.01, 0.02, 0.0, 0.0, 0.0, 0.0, 0.0, 0.0], "other_optical_frequencies_cm-1": [72, 94, 101, 120, 129, 154, 173, 182, 199, 200, 222, 236, 239, 262, 271, 387, 395, 487, 507, 587, 589, 594, 604, 655, 664, 856, 857, 904, 906, 1299, 1305, 1440, 1440, 1614, 1625, 1658, 1665, 1679, 1682, 3371, 3378, 3453, 3464, 3483, 3484], "highest_polar_longitudinal_frequency_cm-1": 3493}, "ground_state": {"method": "r²SCAN+U+rVV10", "program": "dft", "energy_above_hull_meV_per_atom": 54, "magnetic_order": "antiferromagnetic"}, "notes_on_the_results": {"notes": ["Of the 1.65 that the ions add to the mean permittivity, 0.25 comes from the vibration at 86 cm⁻¹ (kinetic energy 56% O, 21% N and 16% C), 0.24 from that at 268 cm⁻¹ (45% Fe, 37% O and 14% C) and 0.17 from that at 150 cm⁻¹ (30% O, 28% N and 27% Fe). The polar vibrations' mean frequency, weighted by what each adds and taken over inverse squares, is 163 cm⁻¹.", "The lowest optical vibration's kinetic energy is 69% O and 18% Fe, and the highest one's 92% H.", "The structure's symmetry forbids piezoelectricity.", "For comparison, the crystal was relaxed again and calculated wholly in PBEsol, with a U of 3.5 eV on Fe, without dispersion forces. Its volume there is 1.3% larger. Its gap on the k-mesh is then 2.11 eV. That gives a mean electronic permittivity of 2.54 and a static one of 4.33, with the lowest vibration at 80 cm⁻¹. That relaxation, and any run in PBEsol with phonons or Berry phases, count in this record's times, but not in its values."]}, "run_times": {"this_property": ["r²SCAN+U+rVV10 finite-difference Γ-point phonons with their ground state (30 atoms, 48 k-points, spin-polarised): 28 min on 16 vCPUs (AMD EPYC).", "r²SCAN+U+rVV10 single point with Berry-phase polarisation, 46 runs (30 atoms, 5×5×5 k-mesh, spin-polarised): 31 to 70 s each on 16 vCPUs (AMD EPYC), summing to 45 min.", "HSE06 single point (30 atoms, 18 k-points, spin-polarised): 5.0 min on 16 vCPUs (AMD EPYC).", "HSE06 DFPT permittivity and Born charges with their ground state (30 atoms, 18 k-points, further k-points of its own for the field's response, spin-polarised): 4.1 min on 32 vCPUs (AMD EPYC).", "PBEsol+U single point, 2 runs (30 atoms, 36 k-points, spin-polarised): 24 to 36 s each on 4 vCPUs (AMD EPYC).", "PBEsol+U search for the lowest filling of the orbitals (30 atoms, 12 k-points, spin-polarised, light settings): 2.3 min on 4 vCPUs (AMD EPYC).", "PBEsol+U relaxation, 2 runs (30 atoms, spin-polarised): 32 s (144 k-points, 2 steps) and 35 s (36 k-points, 11 steps) on 16 vCPUs (AMD EPYC).", "PBEsol+U single point with band energies, 2 runs (30 atoms, 144 k-points, spin-polarised): 31 s (bands at 39 k-points) and 35 s (bands at 77 k-points) on 16 vCPUs (AMD EPYC).", "PBEsol+U DFPT Γ-point phonons, permittivity and Born charges with their ground state (30 atoms, 45 k-points, 96-point k-mesh for the field's response in a reduced basis, spin-polarised): 84 min on 16 vCPUs (AMD EPYC).", "Together these used 46 vCPU-hours."]}}